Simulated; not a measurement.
{"formula": "La2PdAl4Ge2", "space_group": "I4/mmm", "property": "Bader charges", "method": {"name": "r²SCAN, with Bader's analysis of the density", "program": "our DFT code", "known_error": "In our tests on over 100 crystals, our DFT code's and VASP's mean charges of an element differed by 0.01 e in the median, and by about 0.3 e at most, in perchlorates, where our DFT code's match a calculation with all the electrons."}, "notes": ["A Bader charge is not an oxidation state: in a salt it's usually smaller, and in an alloy it also counts how the atoms share the space.", "Our own script averages the atoms' charges, and gives any maximum of the density on a bond between two like atoms of a non-metal or metalloid to those atoms.", "Electrons between the atoms, as in an electride, count as an atom's unless the density has a maximum there."], "values": {"mean_charges_e": {"La": 1.23, "Pd": -3.88, "Al": 1.3, "Ge": -1.9}, "mean_basin_volumes_Å3": {"La": 24.3, "Pd": 35.2, "Al": 10.9, "Ge": 30.9}}, "structure": {"cell": {"a": 4.34, "c": 20.093}, "sites": [["La", "4e", 0, 0, 0.1841], ["Pd", "2a", 0, 0, 0], ["Al", "8g", 0, 0.5, 0.0674], ["Ge", "4e", 0, 0, 0.3443]], "relaxed_in": "r²SCAN", "starting_structure": "a calculated one, made by putting other elements into a structure from the Materials Project or the Crystallography Open Database and relaxing it with the learned potential PET-OMat"}, "ground_state": {"method": "r²SCAN", "program": "our DFT code", "energy_above_hull_meV_per_atom": 36, "magnetic_order": "none"}, "run_times": {"this_property": ["Our DFT code, r²SCAN single point with Bader charges (9 atoms, 512 k-points): 25 s on 4 vCPUs (AMD EPYC)."]}}